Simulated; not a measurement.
{"formula": "TlCr3S5", "space_group": "C2/m", "property": "infrared spectrum", "method": {"name": "r²SCAN, from the harmonic vibrations at Γ and the Born charges, with those charges from Berry phases, and with the electronic permittivity in HSE06", "program": "dft", "known_error": "In our tests of r²SCAN on 200 measured infrared and Raman lines of 41 crystals, half of the frequencies were within 1.6% and nine in ten within 7%, soft ones worst, but no intensity was compared with a measurement; none of those tests was on a magnet."}, "notes": ["In our tests HSE06's electronic permittivity was 5% below the measured one in MnO, and 7 to 25% below PBEsol+U's in four oxides.", "By symmetry, the optical modes are 16Ag + 8Bg, seen in Raman spectra alone; and 9Au + 18Bu, seen in infrared spectra alone.", "Only a few kinds of bond are examined in naming a mode's motion, so it may also stretch others.", "The lines are at their harmonic, transverse frequencies. Stability away from Γ wasn't calculated. Intensities are areas, averaged over directions and for a mole of the formula as it's written. A relative one has the largest as 100, and is null where symmetry forbids the line. Brackets give the direction of the field that is absorbed. Only the main shares of the kinetic energy are given.", "The values leave out spin–orbit coupling.", "The remaining notes are on the crystal's structure and ground state.", "r²SCAN can choose the wrong magnetic order, or give one to a crystal that really has none."], "caution": "The crystal's structure or ground state is in some doubt; see the notes after the results.", "structure": {"cell": {"a": 19.435, "b": 3.501, "c": 12.006, "beta": 122.22}, "sites": [["Tl", "4i", 0.2372, 0, 0.3238], ["Cr", "2a", 0, 0, 0], ["Cr", "2c", 0, 0, 0.5], ["Cr", "4i", 0.3364, 0, 0.1122], ["Cr", "4i", 0.4866, 0, 0.7273], ["S", "4i", 0.0763, 0, 0.8933], ["S", "4i", 0.0911, 0, 0.4179], ["S", "4i", 0.2443, 0, 0.8818], ["S", "4i", 0.4204, 0, 0.8462], ["S", "4i", 0.422, 0, 0.3505]], "relaxed_in": "r²SCAN", "starting_structure": "a calculated one from the Materials Project"}, "values": {"infrared_active_lines": 27, "strongest_line_cm-1": 303, "its_intensity_km_per_mol": 616, "total_intensity_km_per_mol": 3030, "highest_polar_longitudinal_frequency_cm-1": 388, "lines": [{"frequency_cm-1": 23, "symmetry": "Bg", "relative_intensity": null, "raman_active": true, "kinetic_energy": "Tl 100%"}, {"frequency_cm-1": 28, "symmetry": "Au (∥ b)", "relative_intensity": 4, "raman_active": false, "kinetic_energy": "Tl 61%, S 20%, Cr 20%"}, {"frequency_cm-1": 37, "symmetry": "Ag", "relative_intensity": null, "raman_active": true, "kinetic_energy": "Tl 99%"}, {"frequency_cm-1": 43, "symmetry": "Bu (⊥ b)", "relative_intensity": 9, "raman_active": false, "kinetic_energy": "Tl 55%, S 25%, Cr 20%"}, {"frequency_cm-1": 47, "symmetry": "Bu (⊥ b)", "relative_intensity": 4, "raman_active": false, "kinetic_energy": "Tl 59%, S 20%, Cr 20%"}, {"frequency_cm-1": 47, "symmetry": "Ag", "relative_intensity": null, "raman_active": true, "kinetic_energy": "Tl 99%"}, {"frequency_cm-1": 83, "symmetry": "Bu (⊥ b)", "relative_intensity": 4, "raman_active": false, "kinetic_energy": "S 52%, Cr 43%"}, {"frequency_cm-1": 101, "symmetry": "Ag", "relative_intensity": null, "raman_active": true, "kinetic_energy": "S 55%, Cr 44%"}, {"frequency_cm-1": 106, "symmetry": "Au (∥ b)", "relative_intensity": 0, "raman_active": false, "kinetic_energy": "Cr 55%, S 45%"}, {"frequency_cm-1": 109, "symmetry": "Au (∥ b)", "relative_intensity": 4, "raman_active": false, "kinetic_energy": "Cr 54%, S 46%"}, {"frequency_cm-1": 110, "symmetry": "Bg", "relative_intensity": null, "raman_active": true, "kinetic_energy": "Cr 60%, S 40%"}, {"frequency_cm-1": 135, "symmetry": "Bu (⊥ b)", "relative_intensity": 3, "raman_active": false, "kinetic_energy": "Cr 53%, S 46%"}, {"frequency_cm-1": 139, "symmetry": "Ag", "relative_intensity": null, "raman_active": true, "kinetic_energy": "S 53%, Cr 47%"}, {"frequency_cm-1": 147, "symmetry": "Au (∥ b)", "relative_intensity": 1, "raman_active": false, "kinetic_energy": "Cr 64%, S 36%"}, {"frequency_cm-1": 148, "symmetry": "Bu (⊥ b)", "relative_intensity": 5, "raman_active": false, "kinetic_energy": "Cr 52%, S 46%"}, {"frequency_cm-1": 157, "symmetry": "Bg", "relative_intensity": null, "raman_active": true, "kinetic_energy": "Cr 62%, S 38%"}, {"frequency_cm-1": 167, "symmetry": "Ag", "relative_intensity": null, "raman_active": true, "kinetic_energy": "Cr 61%, S 39%"}, {"frequency_cm-1": 168, "symmetry": "Bu (⊥ b)", "relative_intensity": 2, "raman_active": false, "kinetic_energy": "Cr 63%, S 37%"}, {"frequency_cm-1": 194, "symmetry": "Bu (⊥ b)", "relative_intensity": 4, "raman_active": false, "kinetic_energy": "Cr 60%, S 40%"}, {"frequency_cm-1": 216, "symmetry": "Ag", "relative_intensity": null, "raman_active": true, "kinetic_energy": "S 72%, Cr 28%"}, {"frequency_cm-1": 221, "symmetry": "Bu (⊥ b)", "relative_intensity": 6, "raman_active": false, "kinetic_energy": "Cr 64%, S 36%"}, {"frequency_cm-1": 247, "symmetry": "Bg", "relative_intensity": null, "raman_active": true, "kinetic_energy": "S 99%"}, {"frequency_cm-1": 249, "symmetry": "Ag", "relative_intensity": null, "raman_active": true, "kinetic_energy": "S 94%"}, {"frequency_cm-1": 251, "symmetry": "Bu (⊥ b)", "relative_intensity": 11, "raman_active": false, "kinetic_energy": "S 78%, Cr 22%", "motion": "stretches Cr–S"}, {"frequency_cm-1": 258, "symmetry": "Ag", "relative_intensity": null, "raman_active": true, "kinetic_energy": "S 59%, Cr 40%"}, {"frequency_cm-1": 260, "symmetry": "Bg", "relative_intensity": null, "raman_active": true, "kinetic_energy": "S 99%", "motion": "stretches Cr–S"}, {"frequency_cm-1": 264, "symmetry": "Au (∥ b)", "relative_intensity": 9, "raman_active": false, "kinetic_energy": "S 99%", "motion": "stretches Cr–S"}, {"frequency_cm-1": 269, "symmetry": "Bu (⊥ b)", "relative_intensity": 11, "raman_active": false, "kinetic_energy": "S 74%, Cr 26%", "motion": "stretches Cr–S"}, {"frequency_cm-1": 278, "symmetry": "Ag", "relative_intensity": null, "raman_active": true, "kinetic_energy": "S 83%, Cr 17%"}, {"frequency_cm-1": 280, "symmetry": "Bg", "relative_intensity": null, "raman_active": true, "kinetic_energy": "S 100%"}, {"frequency_cm-1": 292, "symmetry": "Bu (⊥ b)", "relative_intensity": 12, "raman_active": false, "kinetic_energy": "S 65%, Cr 35%", "motion": "stretches Cr–S"}, {"frequency_cm-1": 293, "symmetry": "Ag", "relative_intensity": null, "raman_active": true, "kinetic_energy": "S 97%"}, {"frequency_cm-1": 295, "symmetry": "Au (∥ b)", "relative_intensity": 5, "raman_active": false, "kinetic_energy": "S 55%, Cr 45%", "motion": "stretches Cr–S"}, {"frequency_cm-1": 299, "symmetry": "Ag", "relative_intensity": null, "raman_active": true, "kinetic_energy": "S 85%, Cr 15%", "motion": "stretches Cr–S"}, {"frequency_cm-1": 300, "symmetry": "Bg", "relative_intensity": null, "raman_active": true, "kinetic_energy": "S 62%, Cr 38%", "motion": "stretches Cr–S"}, {"frequency_cm-1": 303, "symmetry": "Au (∥ b)", "relative_intensity": 100, "raman_active": false, "kinetic_energy": "S 53%, Cr 47%", "motion": "stretches Cr–S"}, {"frequency_cm-1": 304, "symmetry": "Bg", "relative_intensity": null, "raman_active": true, "kinetic_energy": "S 62%, Cr 38%", "motion": "stretches Cr–S"}, {"frequency_cm-1": 308, "symmetry": "Au (∥ b)", "relative_intensity": 38, "raman_active": false, "kinetic_energy": "S 62%, Cr 38%", "motion": "stretches Cr–S"}, {"frequency_cm-1": 318, "symmetry": "Bu (⊥ b)", "relative_intensity": 27, "raman_active": false, "kinetic_energy": "S 63%, Cr 37%", "motion": "stretches Cr–S"}, {"frequency_cm-1": 319, "symmetry": "Ag", "relative_intensity": null, "raman_active": true, "kinetic_energy": "S 72%, Cr 28%", "motion": "stretches Cr–S"}, {"frequency_cm-1": 326, "symmetry": "Ag", "relative_intensity": null, "raman_active": true, "kinetic_energy": "S 64%, Cr 36%", "motion": "stretches Cr–S"}, {"frequency_cm-1": 328, "symmetry": "Bu (⊥ b)", "relative_intensity": 40, "raman_active": false, "kinetic_energy": "S 65%, Cr 35%", "motion": "stretches Cr–S"}, {"frequency_cm-1": 331, "symmetry": "Bu (⊥ b)", "relative_intensity": 29, "raman_active": false, "kinetic_energy": "S 64%, Cr 36%", "motion": "stretches Cr–S"}, {"frequency_cm-1": 338, "symmetry": "Ag", "relative_intensity": null, "raman_active": true, "kinetic_energy": "S 75%, Cr 25%", "motion": "stretches Cr–S"}, {"frequency_cm-1": 338, "symmetry": "Bu (⊥ b)", "relative_intensity": 12, "raman_active": false, "kinetic_energy": "Cr 51%, S 49%", "motion": "stretches Cr–S"}, {"frequency_cm-1": 348, "symmetry": "Au (∥ b)", "relative_intensity": 46, "raman_active": false, "kinetic_energy": "S 53%, Cr 47%", "motion": "stretches Cr–S"}, {"frequency_cm-1": 348, "symmetry": "Bu (⊥ b)", "relative_intensity": 74, "raman_active": false, "kinetic_energy": "S 55%, Cr 45%", "motion": "stretches Cr–S"}, {"frequency_cm-1": 353, "symmetry": "Bu (⊥ b)", "relative_intensity": 14, "raman_active": false, "kinetic_energy": "S 59%, Cr 41%", "motion": "stretches Cr–S"}, {"frequency_cm-1": 357, "symmetry": "Ag", "relative_intensity": null, "raman_active": true, "kinetic_energy": "S 69%, Cr 31%", "motion": "stretches Cr–S"}, {"frequency_cm-1": 376, "symmetry": "Bu (⊥ b)", "relative_intensity": 15, "raman_active": false, "kinetic_energy": "S 62%, Cr 38%", "motion": "stretches Cr–S"}, {"frequency_cm-1": 377, "symmetry": "Ag", "relative_intensity": null, "raman_active": true, "kinetic_energy": "S 82%, Cr 18%", "motion": "stretches Cr–S"}]}, "ground_state": {"method": "r²SCAN", "program": "dft", "energy_above_hull_meV_per_atom": 0, "magnetic_order": "ferrimagnetic", "kind_of_order_is_decided_in_this_method": false}, "notes_on_the_results": {"notes": ["The Born charges, as means over directions and each element's atoms, are 2.30 for Tl, 2.45 for Cr and −1.93 for S. A line's dipole needn't follow from the mean Born charges, since their principal values run from 1.88 to 3.08 for Tl, from 1.13 to 3.42 for Cr and from −3.02 to −1.12 for S.", "The remaining notes are on the crystal's structure and ground state.", "The magnetic order is undecided, since the lowest states are too close to rank with confidence.", "Against the structure on which the magnetic orders were first compared, the lowest one's relaxation shifts atoms by up to 0.09 Å.", "Without a U, the gap in r²SCAN of a compound with moments on an open d shell can be several times too narrow."]}, "run_times": {"this_property": ["r²SCAN finite-difference Γ-point phonons with their ground state, 2 runs (18 atoms, spin-polarised): 15 min (81 k-points) and 35 min (300 k-points) on 16 vCPUs (Intel Xeon).", "r²SCAN single point with Berry-phase polarisation, 19 runs (18 atoms, 11×11×11 k-mesh, spin-polarised): 3.5 to 8.7 min each on 16 vCPUs (Intel Xeon), summing to 1.8 h.", "r²SCAN single point with Berry-phase polarisation, 18 runs (18 atoms, 11×11×11 k-mesh, spin-polarised): 2.5 to 7.3 min each on 32 vCPUs, summing to 86 min.", "HSE06 single point (18 atoms, 24 k-points, spin-polarised): 81 s on 16 vCPUs (Intel Xeon).", "HSE06 DFPT permittivity and Born charges with their ground state (18 atoms, 24 k-points, further k-points of its own for the field's response, spin-polarised): 11 min on 32 vCPUs (AMD EPYC).", "Together these used 94 vCPU-hours."]}}